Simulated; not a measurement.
{"formula": "Na3DyI6", "space_group": "C2", "property": "relaxed structure and formation energy", "method": {"name": "r²SCAN+rVV10", "program": "our DFT code"}, "notes": ["A learned potential took the relaxation's first steps, and DFT finished it. No distortion of lower symmetry was looked for, except any that an order of spins or orbitals brings, so the crystal may be unstable against one.", "The values with spin–orbit coupling rest on a further run, with no atom moved. All the others leave it out. In our tests on six compounds, our DFT code and VASP differed by 0.01 eV per atom on average in the coupling's effect on the formation energy.", "The hull is built from a list of measured and predicted phases of these elements, in the same method. Most of those were relaxed by a learned potential and then loosely by DFT, which in a few left the potential's cell as it was.", "A label such as Na1 counts that element's sites, in the structure's order.", "Dy is calculated as trivalent, with its 4f electrons held in the core, so their moment and levels are left out. Its PAW file is pslibrary's, regenerated with an added f projector that was set by agreement with VASP.", "Holding 4f in the core leaves false steps in formation energy from one lanthanide to the next. The energy above the hull mostly cancels these steps. A frozen 4f shell overstates the lanthanides' contraction. In our r²SCAN tests against measured cells, insulators' volumes were typically 2% too large with Pr or Nd and 1 to 2% too small with Dy to Tm, against 0.5% too large with Y, La or Lu.", "The gap in r²SCAN+rVV10 is usually too narrow, but the 4f levels that are left out, above all Pr's and Tb's, can really lie inside a wide gap, and make the real one narrower still.", "With spin–orbit coupling a gap in r²SCAN+rVV10 is usually too narrow, so it needn't be nearer the real one than the gap without.", "Its values with spin–orbit coupling are our DFT code's without it, plus the changes that VASP finds in r²SCAN, since our DFT code can't add it with our PAW files that hold 4f electrons in the core."], "caution": "Some of these results are doubtful; see the notes after them.", "values": {"formation_energy_eV_per_atom": -1.521, "energy_above_hull_meV_per_atom": 9, "band_gap_eV": 3.71, "gap_is_direct": false, "least_direct_gap_eV": 3.77, "density_g_per_cm3": 4.42, "volume_Å3_per_atom": 37.33, "magnetic_order_without_4f_moments": "none", "formation_energy_with_spin_orbit_eV_per_atom": -1.501, "band_gap_with_spin_orbit_eV": 3.36, "least_direct_gap_with_spin_orbit_eV": 3.58, "dimensions_of_bonding": 3, "is_polar": true, "nearest_neighbours_Å": {"Dy–I": 3.03, "Na–I": 3.14}, "neighbours": {"Na1, Na2 and Na3": "6 I at 3.14 to 3.20 Å [NaI₆ octahedron, angles 85 to 92°]", "Dy": "6 I (4 at 3.03 and 2 at 3.04 Å) [DyI₆ octahedron]", "I1, I2 and I3": "1 Dy at 3.03 to 3.04 Å and 3 Na at 3.14 to 3.20 Å"}, "lowest_mixture_of_other_formulas": [{"formula": "NaI", "space_group": "Fm-3m", "share_of_atoms": 0.6, "formation_energy_eV_per_atom": -1.472, "structure_is_from": "the Materials Project"}, {"formula": "DyI3", "space_group": "R-3", "share_of_atoms": 0.4, "formation_energy_eV_per_atom": -1.617, "structure_is_by_analogy": true}], "energy_above_that_mixture_meV_per_atom": 9}, "structure": {"cell": {"a": 7.747, "b": 13.344, "c": 7.688, "beta": 110.06}, "sites": [["Na", "2a", 0, 0, 0], ["Na", "2a", 0, 0.3352, 0], ["Na", "2b", 0, 0.8384, 0.5], ["Dy", "2a", 0, 0.6671, 0], ["I", "4c", 0.2433, 0.8264, 0.247], ["I", "4c", 0.2369, 0.6675, 0.7578], ["I", "4c", 0.2431, 0.5083, 0.2466]], "relaxed_in": "r²SCAN+rVV10", "before_relaxation": {"source": "a guess, made by putting other elements into another crystal's structure, and relaxing or resizing it with learned potentials", "space_group": "C2", "cell": {"a": 7.845, "b": 13.412, "c": 7.836, "beta": 109.83}, "sites": [["Na", "2a", 0, 0, 0], ["Na", "2a", 0, 0.3381, 0], ["Na", "2b", 0, 0.8352, 0.5], ["Dy", "2a", 0, 0.6666, 0], ["I", "4c", 0.2311, 0.8239, 0.2396], ["I", "4c", 0.2354, 0.6712, 0.7696], ["I", "4c", 0.2403, 0.5095, 0.2338]]}}, "notes_on_the_results": {"notes": ["Through their 6 I, Na1 and Na2 each share edges with 5 Na and 3 Dy, and corners with 2 Na (Na–I–Na 175°). Through its 6 I, Na3 shares edges with 4 Na and 2 Dy, and corners with 4 Na (Na–I–Na 175°) and 2 Dy. Through its 6 I, Dy shares edges with 8 Na, and corners with 2 Na.", "The formation energy is relative to bcc Na, hcp Dy (taken without spin, though weak 5d moments would lower that metal by about 20 meV per atom in r²SCAN with 4f frozen) and solid I₂.", "Learned potentials relaxed some other structures of this formula and put them higher, and DFT didn't calculate them, so one may still be lower.", "No moments survive from a start with parallel spins.", "The band gap is indirect, from Γ to the zone-boundary point k = (0, 1, 0). The least direct gap lies at the zone-boundary point k = (0, 1, 0). Here k is in the reciprocal axes of the conventional cell.", "In VASP's r²SCAN, the gap with spin–orbit coupling is 3.41 eV, against 3.75 eV without it. Its band edges weren't searched for again with spin–orbit coupling, so its gap with that may be too wide."], "on_the_method": {"known_error": "On compounds with a large volume per atom in our tests, it missed measured formation enthalpies by 0.06 eV per atom and volumes by 1.7% on average. Its competing phases and elements may have used any of our builds. Put on one zero, their energies agreed within 0.13 meV per atom in nine of ten, but about one magnetic run in fifty ended in another state."}}, "run_times": {"relaxation_and_ground_state": ["The learned potential PET-OMat, first guess at the structure, which DFT may not use (10 atoms): 8 s on 4 vCPUs (AMD EPYC).", "Our DFT code, r²SCAN+rVV10 single point (10 atoms, 3×3×3 k-mesh, spin-polarised): 28 s on 4 vCPUs (Intel Xeon).", "Our DFT code, r²SCAN+rVV10 relaxation, 2 runs (10 atoms): 14 s (3×3×3 k-mesh, 6 steps) and 19 s (5×5×5 k-mesh, 2 steps) on 16 vCPUs (Intel Xeon).", "Our DFT code, r²SCAN+rVV10 single point with band energies, 2 runs (10 atoms, 3×3×3 k-mesh): 11 s (bands at 44 k-points) and 24 s (bands at 81 k-points) on 16 vCPUs (Intel Xeon)."]}}